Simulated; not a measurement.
{"formula": "K2NaPaSe4", "space_group": "P2/m", "property": "Bader charges", "method": {"name": "r²SCAN+rVV10, with Bader's analysis of the density", "program": "our DFT code", "known_error": "In our tests on over 100 crystals, our DFT code's and VASP's mean charges of an element differed by 0.01 e in the median, and by about 0.3 e at most, in perchlorates, where our DFT code's match a calculation with all the electrons."}, "notes": ["A Bader charge is not an oxidation state: in a salt it's usually smaller, and in an alloy it also counts how the atoms share the space.", "Our own script averages the atoms' charges, and gives any maximum of the density on a bond between two like atoms of a non-metal or metalloid to those atoms.", "The values leave out spin–orbit coupling.", "The remaining notes are on the crystal's structure and ground state.", "Few compounds of Pa have been made, so a missing competing phase is likelier than usual.", "The gap in r²SCAN+rVV10 is typically 20 to 30% too narrow, by our tests.", "With spin–orbit coupling a gap in r²SCAN+rVV10 is usually too narrow, so it needn't be nearer the real one than the gap without."], "values": {"mean_charges_e": {"K": 0.8, "Na": 0.86, "Pa": 2.18, "Se": -1.16}, "mean_basin_volumes_Å3": {"K": 21.7, "Na": 9.5, "Pa": 20.4, "Se": 40.0}}, "structure": {"cell": {"a": 7.297, "b": 4.289, "c": 7.83, "beta": 107.63}, "sites": [["K", "1a", 0, 0, 0], ["K", "1e", 0.5, 0.5, 0], ["Na", "1f", 0, 0.5, 0.5], ["Pa", "1g", 0.5, 0, 0.5], ["Se", "2m", 0.2654, 0, 0.7072], ["Se", "2n", 0.281, 0.5, 0.2958]], "relaxed_in": "r²SCAN+rVV10", "starting_structure": "a calculated one from the Alexandria database"}, "ground_state": {"method": "r²SCAN+rVV10", "program": "our DFT code", "energy_above_hull_meV_per_atom": 19, "magnetic_order": "none"}, "run_times": {"this_property": ["Our DFT code, r²SCAN+rVV10 single point with Bader charges (8 atoms, 168 k-points): 25 s on 4 vCPUs (Intel Xeon)."]}}